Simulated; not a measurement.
{"formula": "UAsS", "space_group": "P4/nmm", "property": "magnetic ground state among collinear orders", "method": {"name": "r²SCAN", "program": "dft", "known_error": "On compounds of Ce, Yb and the actinides in our tests, it told rightly whether a magnet has a net moment or is an antiferromagnet in 29 of 41, and gave moments to 30 of 43 that have no magnetic order."}, "notes": ["The moments are spins alone, and a site's is that within a sphere whose radius is about 0.4 of its atom's shortest bond.", "The values with spin–orbit coupling rest on a further run, with no atom moved and the spins started along c. All the others leave it out.", "The polarisation is averaged over about 0.1 eV.", "A partly filled 5f shell has several states in r²SCAN, and a calculation can end in one that is up to 0.1 eV per atom above the lowest, with another gap and another ranking of the magnetic orders. In our tests, r²SCAN's volumes for metals with moments on uranium ran from 4% too small to 7% too large.", "The moments on uranium are the spins alone, without the orbital moment, which opposes the spin and is usually as large or larger. The real moments on uranium, and their order, may be quite different, and in many such metals they vanish.", "DFT can miss strong correlation in the 5f bands of uranium, so the real states at the Fermi level may be quite different.", "r²SCAN can give a metal moments that are too large, or that the real one lacks, and can choose the wrong order."], "caution": "Some of these results are doubtful; see the notes after them.", "values": {"magnetic_order": "ferromagnetic", "kind_of_order_is_decided_in_this_method": false, "net_moment_μB_per_formula_unit": 2.7, "magnetisation_T": 0.49, "site_moments_μB": {"U": 2.39, "S": -0.04}, "spin_polarisation_at_fermi_level_percent": 72, "with_spin_orbit": {"sizes_of_spin_moments_μB": {"U": 2.22}, "net_spin_moment_μB_per_formula_unit": 2.51}, "without_it_on_the_same_k_points": {"sizes_of_spin_moments_μB": {"U": 2.39}, "net_spin_moment_μB_per_formula_unit": 2.71}, "list_of_orders": [{"order": "parallel spins", "energy_meV_per_magnetic_atom": 0}, {"order": "spins opposed in none of the U–U pairs at 3.91 Å, all at 4.58 Å, none at 5.51 Å and none at 5.52 Å", "energy_meV_per_magnetic_atom": 1.4}, {"order": "spins opposed in 1/4 of the U–U pairs at 3.91 Å, 1/4 at 4.58 Å, 1/4 at 5.51 Å and half at 5.52 Å", "energy_meV_per_magnetic_atom": 22}, {"order": "spins opposed in none of the U–U pairs at 3.91 Å, all at 4.58 Å, all at 5.51 Å and none at 5.52 Å", "energy_meV_per_magnetic_atom": 28}, {"order": "spins opposed in half of the U–U pairs at 3.91 Å, half at 4.58 Å, half at 5.51 Å and all at 5.52 Å", "energy_meV_per_magnetic_atom": 41}]}, "measured": ["The measured magnetic order is ferromagnetic, down to 1.8 K, by magnetisation, on a single crystal (Zaremba et al., arXiv:2609.20432, 2026).", "The measured ordered moment of its U atoms is 1.24 μB, by neutron scattering (quoted by Zaremba et al., arXiv:2609.20432, 2026). In U the orbital moment opposes the spin and is often the larger, so the measured moment can't be compared with a calculated spin, and any nearness of the two is chance.", "A real order can be non-collinear, or repeat over a longer distance than any of the few arrangements that are calculated.", "An ordered moment that is measured by neutrons includes the orbital part, and in an antiferromagnet is lowered by zero-point fluctuations of the spins, while a calculated one is the spin within a sphere.", "Measured: ordered moment 1.2 μB (ZrSiS type, for U).", "Measured: saturation moment per atom 0.39 μB (4.2 K, spontaneous moment from easy-axis magnetisation)."], "structure": {"origin_choice": 2, "cell": {"a": 3.907, "c": 8.424}, "sites": [["U", "2c", 0.25, 0.25, 0.2828], ["As", "2a", 0.75, 0.25, 0], ["S", "2c", 0.25, 0.25, 0.6292]], "relaxed_in": "r²SCAN", "starting_structure": "a measured one from the Crystallography Open Database"}, "ground_state": {"method": "r²SCAN", "program": "dft", "energy_above_hull_meV_per_atom": 0}, "notes_on_the_results": {"notes": ["By their coarse meshes of k-points, the list's energies can be several meV off.", "Its volume ends 5% larger than in the measured structure from which it began, which is beyond the usual error.", "The magnetic order is undecided, since the lowest states are too close to rank with confidence. One of them has opposed spins and no net moment, and the values are for another. The pairs that S bridges at over 140° are U–S–U at 5.52 Å (150°).", "This is the lowest state found from eight collinear starts. The list's distances and energies, per U, are from rougher runs with fewer k-points, on the structure relaxed from parallel spins. With the two compared states relaxed and with the full k-points, the best other state lies 1.0 meV per U higher. The list leaves out further states, from +37 up."]}}